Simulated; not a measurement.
{"formula": "K5Pu3O12", "space_group": "P-62m", "property": "magnetic ordering temperature, exchange couplings and magnons", "method": {"name": "r²SCAN linear response, with a classical Monte Carlo", "program": "The DFT code and UppASD 6.0.2", "known_error": "Our tests had too few crystals with such spins to give its error, but a weak ferromagnet's temperature can be over ten times too high."}, "notes": ["These values belong to the calculated collinear order, which may well not be the real one, and another order would have others.", "The spins are turned slightly, with all the electrons free to relax, and the energy is mapped on E = −Σ J e·e over pairs of unit vectors, so a positive J favours parallel spins.", "The response is on a k-mesh of 350 points, with 212 empty bands and a smearing of 0.1 eV.", "The response leaves out the U with which the crystal was relaxed.", "The Curie–Weiss temperature is much rougher than an ordering temperature, and can have the wrong sign where couplings compete.", "An element's sites are numbered as they come in the structure.", "The remaining notes are on the crystal's structure and ground state.", "r²SCAN+U can choose the wrong magnetic order, or give one to a crystal that really has none."], "caution": "Some of these results are doubtful; see the notes after them.", "structure": {"cell": {"a": 10.671, "c": 3.466}, "sites": [["K", "2c", "1/3", "2/3", 0], ["K", "3f", 0.2822, 0, 0], ["Pu", "3g", 0.6591, 0, 0.5], ["O", "3f", 0.5356, 0, 0], ["O", "3f", 0.7815, 0, 0], ["O", "6k", 0.2006, 0.7637, 0.5]], "relaxed_in": "r²SCAN+U (U = 1 eV on Pu)", "starting_structure": "a calculated one from the Alexandria database"}, "values": {"curie_temperature_K": null}, "ground_state": {"method": "r²SCAN+U", "program": "dft", "energy_above_hull_meV_per_atom": 15, "magnetic_order": "ferromagnetic", "kind_of_order_is_decided_in_this_method": false}, "notes_on_the_results": {"notes": ["Because of the f moments of Pu, none of the figures below is given as a value.", "An oxide or a halide without a gap is often a false metal, whose couplings can be far from the real crystal's.", "In this calculation it is a metal. Its spins are Pu 1.67 μB, with what they induce around them. The moment on O1 (0.10 μB) counts as induced, and not as a spin. Spin–orbit coupling is left out, and the functional describes the f moments of Pu badly, so what follows may be far from the truth.", "The chief couplings in meV, each with the first atom's number of such neighbours: Pu–Pu +42.6 (2 at 3.47 Å), +0.07 (4 at 6.09 Å), +2.2 (2 at 6.93 Å).", "All of one atom's couplings add up to: Pu +90.0 meV. The model fades them out between 7 and 14 Å, and each sum is of the faded ones, though the chief couplings are given whole.", "In the model this order is stable against every small turn, so no spiral, canting or other order lies lower.", "In a classical Monte Carlo (UppASD) it orders at 16 K, against 348 K in mean field. Its couplings of over a twentieth of the strongest join the spins only into chains. The Monte Carlo's figure then rests on what little holds the order together, and on the shape of the sample that was simulated, so it isn't given as a value. Whether and where the real crystal orders would also depend on quantum fluctuations and on the anisotropy, which is left out. The Curie–Weiss temperature is +348 K.", "Magnons, by UppASD's linear spin-wave theory without anisotropy: their band is 205 meV wide, and the stiffness D of ħω = Dq² is 11 meV Å², the geometric mean of three principal values that run from 1.4 to 750. That is an exchange stiffness A of 0.07 pJ/m. The higher magnons would be broadened by the electrons' spin flips.", "The remaining notes are on the crystal's structure and ground state.", "The ground state's moments on plutonium are the spins alone, without the orbital moments that spin–orbit coupling brings. The real moments on plutonium, and their order, may be quite different, or they may vanish.", "The magnetic order is undecided, since the lowest states are too close to rank with confidence.", "The crystal comes out as a metal with its U, which suits insulators: a U favours moments, and an order of charges or orbitals that would open a gap can be missed."]}, "run_times": {"this_property": ["r²SCAN single point (20 atoms, 72 k-points, spin-polarised, light settings): 92 s on 4 vCPUs (Intel Xeon).", "r²SCAN single point with exchange couplings (20 atoms, 350 k-points, spin-polarised): 20 min on 32 vCPUs (Intel Xeon).", "UppASD, classical Heisenberg Monte Carlo temperature scan with the model's ground state and spin waves (3 spins and 147 couplings per cell, supercells of some thousands of spins): 21 s on 16 vCPUs (AMD EPYC).", "Together these used 11 vCPU-hours."]}}